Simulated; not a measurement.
{"formula": "Sr3Au6Sn2Si", "space_group": "P-3m1", "property": "Mössbauer parameters", "of": {"nucleus": "119Sn"}, "method": {"name": "r²SCAN", "program": "dft", "known_error": "In our tests its isomer shifts missed 27 measured ones by 0.12 mm/s on average, and its splittings were typically a quarter off, and too large for tin(II)."}, "notes": ["The parameters are for atoms at rest. Velocities are for the γ ray of 23.87 keV. The splitting has the sign of eQVzz, for the excited level's tabulated quadrupole moment Q of −132 mb (Stone, IAEA, INDC(NDS)-0833, 2021).", "The isomer shift is against CaSnO₃ or SnO₂, from the density at the nucleus by a straight line that is fitted to the measured shifts of 27 sites. How well it ranks similar crystals hasn't been tested.", "Spin–orbit coupling is left out, which can move the gradients at and beside Au and Sn. In our tests it moved some heavy elements' by next to nothing, and Bi's in Bi₂Se₃ by over half."], "values": {"sites": {"Sn": {"isomer_shift_mm_per_s": 2.26, "quadrupole_splitting_mm_per_s": 0.93, "Vzz_1e21_V_per_m2": -11.2, "asymmetry": 0, "Vzz_axis": "along c"}}}, "structure": {"cell": {"a": 6.529, "c": 8.36}, "sites": [["Sr", "1a", 0, 0, 0], ["Sr", "2d", "1/3", "2/3", 0.3262], ["Au", "6i", 0.1747, 0.8253, 0.6732], ["Sn", "2d", "1/3", "2/3", 0.9181], ["Si", "1b", 0, 0, 0.5]], "relaxed_in": "r²SCAN", "starting_structure": "a calculated one from the Alexandria database"}, "ground_state": {"method": "r²SCAN", "program": "dft", "energy_above_hull_meV_per_atom": 105, "magnetic_order": "none"}, "notes_on_the_results": {"notes": ["By Löwdin's projections, Sn's valence shell holds 1.55 s and 2.90 p electrons, of which the p orbital along the axis of Vzz holds 1.04 electrons, and the two across it 0.93 each on average. These counts move charge from anions to cations, so they compare only between sites with like neighbours, and to about 0.03 electron. In our tests an imbalance of under 0.2 electron followed the gradient poorly. In a few test crystals an s electron was worth about +3.6 mm/s of shift, and a p electron −0.4."]}, "run_times": {"this_property": ["r²SCAN single point with electric field gradients (12 atoms, 800 k-points): 17 s on 16 vCPUs (Intel Xeon).", "r²SCAN single point with electric field gradients (12 atoms, 288 k-points): 44 s on 4 vCPUs (Intel Xeon).", "r²SCAN single point (12 atoms, 288 k-points): 67 s on 4 vCPUs (Intel Xeon).", "Together these used 12 vCPU-minutes."]}}